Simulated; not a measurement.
{"formula": "LaCr4Se8", "space_group": "R-3m", "property": "phonon spectrum", "method": {"name": "harmonic phonons by finite displacements in r²SCAN", "program": "The DFT code for the forces and phonopy 4.13 for the interpolation, with our own scripts for the force constants and sums", "known_error": "In our tests on crystals that r²SCAN makes magnetic metals, the highest optical frequency at Γ, without any longitudinal shift, was typically 4% from the measured one and at worst 19% (12 crystals), but it gave a stable ferromagnet (hcp Co) a large imaginary mode in two programs."}, "notes": ["The force constants are from frozen waves at 4 distinct wavevectors, on a superlattice that is at least 14 Å across. The softest waves were calculated again with more k-points.", "The electrons are smeared by 0.15 eV, which weakens any anomaly that comes from the Fermi surface.", "The sums over the modes are given whether or not the crystal survives to each temperature, and leave out anharmonicity, thermal expansion, the electrons' part and the spins' part.", "The k-points can move a metal's low modes far: in our tests a denser mesh raised one by half in one metal, and made a large imaginary one real in another.", "An instability that the Fermi surface causes between the calculated wavevectors could be missed, as could a weak one to a uniform strain.", "The Debye temperature is that of a Debye spectrum with the same mean frequency, and can lie far from the usual one, which rests on the sound waves.", "The dispersion's lines are in the reciprocal axes of the conventional cell, and run from Γ up to the wave that doubles the primitive cell. A point with * is interpolated, which is least sure for the lowest branches, and can make a real mode imaginary.", "Wavevectors q are in the reciprocal axes of the conventional cell.", "The remaining notes are on the crystal's structure and ground state.", "Without a U, r²SCAN can turn an insulating sulfide or selenide with moments into a metal, as r²SCAN did GaV₄S₈ in our tests, though most such metals had no gap in HSE06 either.", "r²SCAN can give a metal moments that are too large, or that the real one lacks, and can choose the wrong order."], "caution": "The crystal's structure or ground state is in some doubt; see the notes after the results.", "values": {"has_imaginary_modes": false, "highest_frequency_cm-1": 281, "optical_frequencies_at_gamma_cm-1": [62, 62, 73, 84, 84, 99, 109, 109, 113, 127, 127, 130, 134, 134, 141, 156, 160, 160, 165, 165, 168, 185, 185, 188, 188, 216, 216, 223, 225, 232, 232, 232, 250, 265, 265, 268], "frequencies_at_zone_boundary_cm-1": {"q = (0, 1/2, 1)": [29, 43, 50, 55, 63, 74, 76, 79, 88, 96, 104, 113, 124, 133, 133, 136, 142, 142, 149, 152, 157, 159, 162, 174, 184, 192, 197, 209, 215, 219, 227, 229, 229, 232, 238, 247, 251, 261, 265], "q = (0, 0, 3/2)": [31, 31, 50, 71, 71, 85, 85, 99, 99, 107, 107, 109, 126, 126, 130, 135, 135, 142, 148, 155, 155, 165, 165, 167, 188, 188, 188, 188, 216, 216, 222, 222, 230, 230, 231, 249, 267, 267, 280], "q = (1/2, 0, 1/2)": [44, 51, 64, 66, 67, 70, 81, 84, 86, 93, 105, 112, 122, 124, 133, 136, 139, 140, 148, 149, 154, 159, 161, 169, 186, 191, 197, 207, 216, 219, 227, 230, 231, 231, 233, 251, 253, 264, 281]}, "dispersion_cm-1": {"(ζ, 0, 0)": {"ζ = 0": [0, 0, 0, 62, 62, 73, 84, 84, 99, 109, 109, 113, 127, 127, 130, 134, 134, 141, 156, 160, 160, 165, 165, 168, 185, 185, 188, 188, 216, 216, 223, 225, 232, 232, 232, 250, 265, 265, 268], "ζ = 3/4*": [39, 40, 52, 65, 67, 78, 82, 90, 91, 99, 106, 107, 124, 132, 133, 133, 138, 144, 148, 152, 159, 161, 162, 166, 186, 190, 196, 199, 213, 217, 221, 226, 231, 231, 239, 243, 263, 264, 275], "ζ = 3/2": [29, 43, 50, 55, 63, 74, 76, 79, 88, 96, 104, 113, 124, 133, 133, 136, 142, 142, 149, 152, 157, 159, 162, 174, 184, 192, 197, 209, 215, 219, 227, 229, 229, 232, 238, 247, 251, 261, 265]}, "(ζ, ζ, 0)": {"ζ = 0": [0, 0, 0, 62, 62, 73, 84, 84, 99, 109, 109, 113, 127, 127, 130, 134, 134, 141, 156, 160, 160, 165, 165, 168, 185, 185, 188, 188, 216, 216, 223, 225, 232, 232, 232, 250, 265, 265, 268], "ζ = 1/3*": [42, 50, 56, 63, 66, 77, 83, 83, 88, 91, 93, 100, 128, 130, 137, 138, 141, 141, 149, 149, 151, 158, 164, 166, 195, 196, 196, 202, 221, 221, 222, 229, 230, 232, 232, 248, 251, 264, 272], "ζ = 1/2": [29, 43, 50, 55, 63, 74, 76, 79, 88, 96, 104, 113, 124, 133, 133, 136, 142, 142, 149, 152, 157, 159, 162, 174, 184, 192, 197, 209, 215, 219, 227, 229, 229, 232, 238, 247, 251, 261, 265]}, "(0, 0, ζ)": {"ζ = 0": [0, 0, 0, 62, 62, 73, 84, 84, 99, 109, 109, 113, 127, 127, 130, 134, 134, 141, 156, 160, 160, 165, 165, 168, 185, 185, 188, 188, 216, 216, 223, 225, 232, 232, 232, 250, 265, 265, 268], "ζ = 3/4*": [22, 22, 38, 66, 66, 83, 85, 85, 99, 108, 108, 113, 127, 127, 130, 134, 134, 141, 154, 157, 157, 165, 165, 168, 186, 186, 188, 188, 216, 216, 222, 223, 231, 231, 231, 249, 266, 266, 275], "ζ = 3/2": [31, 31, 50, 71, 71, 85, 85, 99, 99, 107, 107, 109, 126, 126, 130, 135, 135, 142, 148, 155, 155, 165, 165, 167, 188, 188, 188, 188, 216, 216, 222, 222, 230, 230, 231, 249, 267, 267, 280]}}, "density_of_states": {"bin_width_cm-1": 20, "percent_of_modes": [0, 3, 5, 9, 9, 5, 12, 12, 6, 8, 7, 13, 4, 6, 0]}, "mean_frequency_cm-1": 155, "mean_frequency_by_element_cm-1": {"La": 88, "Cr": 199, "Se": 142}, "debye_temperature_of_the_mean_frequency_K": 297, "widest_gap_cm-1": 10, "branch_groups": [{"branches": 12, "range_cm-1": [0, 113], "kinetic_energy_percent": {"Se": 61, "La": 20, "Cr": 18}}, {"branches": 12, "range_cm-1": [122, 174], "kinetic_energy_percent": {"Se": 90}}, {"branches": 15, "range_cm-1": [184, 281], "kinetic_energy_percent": {"Cr": 60, "Se": 39}}], "zero_point_energy_meV_per_atom": 28.8, "vibrational_free_energy_meV_per_atom": {"50 K": 28, "100 K": 24, "200 K": 3, "298 K": -29, "600 K": -171, "1000 K": -418}, "vibrational_entropy_J_per_K_mol_atoms": {"50 K": 4.4, "100 K": 12.9, "200 K": 26.6, "298 K": 35.8, "600 K": 52.8, "1000 K": 65.4}, "isochoric_heat_capacity_J_per_K_mol_atoms": {"50 K": 8.1, "100 K": 16.6, "200 K": 22.2, "298 K": 23.6, "600 K": 24.6, "1000 K": 24.8}, "isochoric_specific_heat_at_298_K_J_per_g_K": 0.314, "mean_on_site_force_constant_N_per_m": {"La": 80, "Cr": 134, "Se": 108}, "rms_displacement_along_one_axis_at_298_K_Å": {"La": 0.111, "Cr": 0.101, "Se": 0.103}, "rms_displacement_along_one_axis_at_0_K_Å": {"La": 0.041, "Cr": 0.046, "Se": 0.044}, "rms_displacement_by_axis_at_298_K_Å": {"La": {"c": 0.095, "perpendicular to c": 0.119}, "Cr": {"c": 0.109, "perpendicular to c": 0.097}, "Se": {"c": 0.108, "perpendicular to c": 0.1}}}, "structure": {"cell": {"a": 7.294, "c": 20.762}, "sites": [["La", "3a", 0, 0, 0], ["Cr", "3b", 0, 0, 0.5], ["Cr", "9d", 0.5, 0, 0.5], ["Se", "6c", 0, 0, 0.2353], ["Se", "18h", 0.1635, 0.8365, 0.5681]], "relaxed_in": "r²SCAN", "starting_structure": "a calculated one from the Alexandria database"}, "ground_state": {"method": "r²SCAN", "program": "dft", "energy_above_hull_meV_per_atom": 48, "magnetic_order": "ferromagnetic", "kind_of_order_is_decided_in_this_method": false}, "notes_on_the_results": {"notes": ["The zone's boundary is listed only where a wave doubles the cell. The softest mode there has 45% of its kinetic energy on La, 41% on Se and 14% on Cr. La moves furthest.", "The forces are those of its calculated ferromagnetic order at 0 K.", "The remaining notes are on the crystal's structure and ground state.", "The magnetic order is undecided, since the lowest states are too close to rank with confidence.", "The ground state's Fermi level lies about 0.3 eV below a gap of about 0.8 eV, with 1 hole between them for every 13 atoms."]}, "run_times": {"this_property": ["r²SCAN single point (13 atoms, 128 k-points, spin-polarised): 31 s on 4 vCPUs (AMD EPYC).", "r²SCAN single point, 52 runs (spin-polarised): from 22 s (13 atoms, 400 k-points) to 7.0 min (26 atoms, 200 k-points) on 16 vCPUs, summing to 1.9 h.", "phonopy, phonon spectrum and thermal properties from given force constants (13 atoms): 2 s on 4 vCPUs (AMD EPYC).", "phonopy, phonon density of states from given force constants (13 atoms): 2 s on 4 vCPUs (AMD EPYC).", "phonopy, phonon dispersion from given force constants (13 atoms): 2 s on 4 vCPUs (AMD EPYC).", "Together these used 31 vCPU-hours."]}}